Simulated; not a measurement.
{"formula": "BaAlF5", "space_group": "C2/c", "property": "orbital make-up of the electronic states", "method": {"name": "r²SCAN, with Löwdin's projections of the states", "program": "our DFT code", "known_error": "In our tests on 61 crystals, our DFT code and VASP agreed within 0.05 eV on a centre and 1 point on a share nine times in ten, but another choice of orbitals often changes a share by 10 to 60% of itself, and typically moves a centre by 0.1 eV, or by 0.3 for an early metal's d and 0.7 for a metal's p."}, "notes": ["Our DFT code projects the states on free atoms' orbitals, made orthogonal by Löwdin's method, and our own script averages over energy, so counts and shares are approximate.", "A shell's centre is the mean energy of the middle 80% of its filled states, over all its element's atoms, and its marks are the means around their 10% and 90% points. Its count includes its share of the bonds, so a formally empty shell has one too.", "What a shell has below the lowest energy that is counted, as in the 2s bands of N, O and F, is left out, so its count can be short.", "Energies are from the valence-band top, and states are counted down to −12 eV, or −17 for Ba 5p. A shell may have gaps between its marks, so its centre is a mean and needn't be a level. Weight in a distant band can pull a mark far out, and the centre too.", "The shares of the highest filled and the lowest empty state are means over any states that are degenerate with them. Those within 0.3 eV can differ, since a flatter band nearby can outweigh that state.", "The rest of the states lies in shells that aren't named, such as most elements' outer s, or in no orbital, as between the atoms. At the lowest empty state it is so large that the named shells are a poor description. Most metals' empty p shells aren't projected on, so their neighbours' counts and shares take in part of that weight.", "The empty d shell of Ba is projected on for the shares, and not for the counts.", "The d shell of Ba is wide enough to take in part of the neighbours' states, so its weight in the filled states can be too high.", "These states are calculated without spin–orbit coupling, which would split Ba 5p.", "The remaining notes are on the crystal's structure and ground state.", "The gap of a halide in r²SCAN is typically 25 to 35% too narrow, by our tests."], "caution": "The crystal's structure or ground state is in some doubt; see the notes after the results.", "structure": {"cell": {"a": 7.36, "b": 7.279, "c": 7.328, "beta": 92.47}, "sites": [["Ba", "4e", 0, 0.4539, 0.25], ["Al", "4a", 0, 0, 0], ["F", "4e", 0, 0.0623, 0.25], ["F", "8f", -0.0474, 0.235, 0.9475], ["F", "8f", 0.2381, -0.0454, 0.4997]], "relaxed_in": "r²SCAN", "starting_structure": "a calculated one from the Alexandria database"}, "values": {"filled_shells": {"Ba 5p": {"electrons_per_atom": 5.9, "centre_eV": -8.7, "lower_mark_eV": -9.1, "upper_mark_eV": -7.3}, "Al 3p": {"electrons_per_atom": 0.5, "centre_eV": -3.22, "lower_mark_eV": -5.1, "upper_mark_eV": -1.6}, "F 2p": {"electrons_per_atom": 5.7, "centre_eV": -1.72, "lower_mark_eV": -3.8, "upper_mark_eV": -0.4}}, "shares_within_0.3_eV_of_the_valence_band_top_percent": {"F 2p": 99, "the rest": 1}, "shares_within_0.3_eV_of_the_conduction_band_bottom_percent": {"Ba 5d": 63, "F 2p": 4, "Al 3p": 1, "the rest": 32}, "shares_of_the_highest_filled_state_percent": {"F 2p": 99, "the rest": 1}, "shares_of_the_lowest_empty_state_percent": {"Ba 5d": 51, "F 2p": 4, "the rest": 46}}, "ground_state": {"method": "r²SCAN", "program": "our DFT code", "energy_above_hull_meV_per_atom": 44, "magnetic_order": "none"}, "notes_on_the_results": {"notes": ["The highest energy at which Ba 5p holds most of the states is −8.30 eV, and the next band begins 2.90 eV above that.", "The remaining notes are on the crystal's structure and ground state.", "The crystal's relaxation moved far from the starting structure.", "The crystal lies 44 meV per atom above another structure of this formula, a measured one (COD 1000129) in space group P2_12_12_1."]}, "run_times": {"this_property": ["Our DFT code, r²SCAN single point with density of states, 2 runs (14 atoms, 100 k-points, 968-point k-mesh for the density of states): 20 to 26 s each on 16 vCPUs (Intel Xeon).", "Of these, the runs added for the analysis of the shells (methods run: r²SCAN) used 5.3 vCPU-minutes.", "Of these, the runs added for the analysis of the band edges (methods run: r²SCAN) used 6.9 vCPU-minutes.", "A calculation may also rest on runs that weren't added for it."]}}